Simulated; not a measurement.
{"material": "Ru on AlGaAs₂(001)", "family": "semiconductors under one contact", "design": {"semiconductor": "AlGaAs2", "face": "(001)", "contact": "Ru"}, "name": "Ru on AlGaAs₂(001)", "semiconductor": "AlGaAs2", "semiconductor_face": "(001)", "contact": "Ru", "contact_structure": "hcp", "contact_space_group": "P6_3/mmc", "spin": "none, so any magnetic order is left out", "terminating_element": null, "segregated_element": null, "method": "Periodic cells of alternating semiconductor and contact, each with two interfaces and its own orientation of the contact, which takes the strain. The learned potential PET-MAD chose each cell's endings and arrangement. Our DFT code then relaxed all but the semiconductor's middle in r²SCAN (PAW, 480 eV). A barrier joins r²SCAN's Fermi level to the bulk's HSE06 band edges through the electrostatic potential in that middle, with spin–orbit coupling in the valence edge. It and the interface energy are means of the cell's two interfaces. The interface energy is against the bulk semiconductor and the strained contact, whose strain energy is the learned potential's, at the chemical potentials given, which are in the middle of any range that is left free, and against the pure element for any added atoms. That with no reservoir has each cell at the potentials that favour it least, of those that the two crystals allow with the difference between the two mixed elements held as given. A relaxation has settled once its forces are under 0.12 eV/Å and the next step promises under 0.03 eV, or once they are under 0.35 eV/Å and two steps have gained under 0.03 eV.", "check_against_measurements": {"summary": "The calculated electron barriers were compared with 84 published values, for cleanly laid metals and a few silicides on 16 semiconductors, and their difference between two semiconductors under one contact was 0.42 eV off (root mean square), or 0.38 eV without two partly finished cases. Diamond, SiC, GaN and ZnO were then set aside, as their barriers had been 0.6 to 1.2 eV off in separate checks of changing the contact, and on the other eleven it was 0.30 eV off, against 0.58 eV for predicting none, with barriers that were 0.16 eV too low on average, and nearly 0.4 eV on ZnS, ZnTe and CdTe. The difference between two contacts on one III–V crystal was worse than predicting none, and so was that between two nitrides or other such compounds on Si or Ge. On Ge, counting a later comparison, six of the seven contacts that were calculated under 0.35 eV measure 0.49 to 0.60. The ordered alloys, InAs, GaSb, AlSb, AlP, BP, BAs, BeTe, CdSe, the polar faces of CdS, compound contacts on any of these but Si and Ge, hole barriers, interface energies and the effect of changing the face are unchecked.", "properties": {"electron barrier": {"bar": "missed, with an error in a change of 0.42 eV, against a bar of 0.40 and 1.50 for predicting no change, once two partly finished cases are counted", "least_change_taken_as_resolved": "0.45 eV"}}, "failed": {"a barrier's change between two contacts on one III–V crystal": "an error in a change of 0.22 eV, against a bar of 0.40 and 0.17 for predicting no change", "a barrier's change between two nitrides or other such compounds on Si or Ge": "an error in a change of 0.36 eV, against a bar of 0.40 and 0.26 for predicting no change"}}, "notes": ["arsenic's chemical potential is against its layers as r²SCAN relaxed them, which lie much further apart than in grey arsenic", "every interface is clean and at 0 K; the search lets the outer 3 to 4 Å of each crystal mix, which for a reactive metal can take up most or all of the contact, as that may be only 11 Å thick", "the search is short and can miss the lowest arrangement, and the barriers have no image lowering or band bending", "the k-mesh is shifted to leave out the zone's centre, so states at a band's very edge aren't sampled; a negative barrier means that the Fermi level lies in the band, and its size is rough", "VASP supplied the band edges' small steps from the k-mesh to the true extrema, and the spin–orbit shift", "the two mixed elements' chemical potentials differ as the energies of formation of AlAs and GaAs do, or as nearly as the contact allows", "AlGaAs₂ is an ordered crystal, which stands for the alloy with equal parts", "a parent compound's calculated gap is 0.2 to 0.4 eV too narrow, so this crystal's is probably narrower than the real alloy's"], "caution": "Some of these results are doubtful; see the notes after them.", "electron_barrier_eV": 1.01, "hole_barrier_eV": 0.73, "hse06_band_gap_eV": 1.74, "interface_energy_J_per_m2": 1.42, "interface_energy_with_no_reservoir_J_per_m2": 1.52, "values_are": "means over the cells", "cells_without_a_result": 0, "barrier_standard_error_eV": 0.08, "barrier_standard_error_is": "from the 0.14 eV by which such a contact's cells usually scatter", "chemical_potentials_against_the_elements_eV": {"Al": -0.79, "Ga": -0.45, "As": -0.45, "Ru": 0.0}, "cells": [{"contact_face": "(10-10)", "contact_strains_percent": [5.0, -0.1], "area_angstrom2": 48.4, "formula": "Al13As26Ga12Ru41", "electron_barrier_eV": 1.11, "hole_barrier_eV": 0.63, "interface_energy_J_per_m2": 1.28, "rough_electron_barriers_at_the_semiconductors_upper_and_lower_faces_from_the_field_in_its_middle_eV": [1.17, 1.05], "k_mesh": [6, 4, 1], "largest_force_eV_per_angstrom": 0.095, "relaxation_settled": true, "thickest_mixed_layer_angstrom": 0.8, "contact_atoms": 41, "contact_atoms_over_3.6_angstrom_from_the_semiconductors": 20, "structure_from_the_learned_potential": {"lattice_angstrom": [[4.015, 4.015, 0.0], [-8.029, 4.015, 0.0], [-4.73, 0.915, 35.335]], "species": ["Ru", "Ru", "Ru", "Ru", "Ru", "Ru", "Ru", "Ru", "As", "As", "Ru", "Ru", "Al", "Al", "Al", "As", "As", "As", "Ga", "Ga", "Ga", "As", "As", "As", "Al", "Al", "Al", "As", "As", "As", "Ga", "Ga", "Ga", "As", "As", "As", "Al", "Al", "Al", "As", "As", "As", "Ga", "Ga", "Ga", "As", "As", "As", "Al", "Al", "Al", "As", "As", "As", "Ga", "Ga", "Ga", "As", "As", "As", "Ru", "Ru", "Ru", "Ru", "Al", "Ru", "Ru", "Ru", "Ru", "Ru", "Ru", "Ru", "Ru", "Ru", "Ru", "Ru", "Ru", "Ru", "Ru", "Ru", "Ru", "Ru", "Ru", "Ru", "Ru", "Ru", "Ru", "Ru", "Ru", "Ru", "Ru", "Ru"], "cartesian_positions_angstrom": [[-1.447, 5.575, -13.319], [1.468, 2.458, -13.316], [-3.561, 3.479, -13.288], [-0.432, 0.541, -13.287], [-1.014, 3.028, -12.584], [1.038, 5.008, -12.577], [-6.011, 4.016, -12.569], [-4.003, 6.028, -12.441], [2.208, 3.387, -11.111], [-2.196, 4.644, -11.117], [-4.545, 2.483, -10.918], [0.552, 1.535, -10.919], [-2.001, 2.017, -10.338], [-2.971, 7.113, -10.289], [-5.036, 4.937, -10.292], [-0.095, 1.943, -8.619], [-3.928, 2.078, -8.618], [-4.008, 6.025, -8.337], [0.001, 4.018, -7.247], [-3.914, 3.981, -7.035], [-0.1, 0.042, -7.037], [-6.021, 4.015, -5.693], [1.921, 4.024, -5.66], [-1.92, 4.006, -5.659], [-2.007, 6.022, -4.256], [2.007, 2.007, -4.256], [-2.007, 2.007, -4.256], [0.0, 6.022, -2.844], [-4.015, 6.022, -2.844], [0.0, 2.007, -2.844], [-4.015, 4.015, -1.422], [0.0, 0.0, -1.422], [0.0, 4.015, -1.422], [-6.022, 4.015, 0.0], [2.007, 4.015, 0.0], [-2.007, 4.015, 0.0], [-2.007, 6.022, 1.411], [2.007, 2.007, 1.411], [-2.007, 2.007, 1.411], [0.0, 6.022, 2.822], [-4.015, 6.022, 2.822], [0.0, 2.007, 2.822], [-4.015, 4.015, 4.245], [0.0, 0.0, 4.245], [0.0, 4.015, 4.245], [-6.004, 4.005, 5.662], [1.998, 3.996, 5.674], [-2.017, 4.065, 5.682], [-2.021, 2.028, 7.02], [-5.851, 5.991, 7.09], [-2.14, 6.066, 7.15], [0.046, 1.809, 8.301], [-4.056, 2.035, 8.464], [-4.005, 5.828, 8.713], [0.065, 3.859, 9.464], [-4.07, 7.96, 9.88], [-4.331, 2.753, 10.782], [1.811, 4.119, 11.282], [-6.104, 4.575, 11.311], [-1.494, 3.689, 11.344], [-0.175, 0.434, 12.711], [-1.174, 5.493, 12.853], [-3.273, 3.434, 12.89], [1.789, 2.368, 12.888], [-3.702, 5.982, 13.531], [1.312, 4.942, 13.554], [-0.726, 2.925, 13.573], [-5.742, 3.895, 13.643], [2.837, 3.46, 15.102], [0.747, 1.375, 15.118], [-2.202, 4.446, 15.145], [-4.217, 2.412, 15.167], [0.313, 3.917, 15.832], [-1.717, 1.927, 15.856], [-4.754, 4.916, 15.874], [-2.695, 6.948, 15.898], [-0.221, 0.408, 17.436], [-3.196, 3.447, 17.443], [1.811, 2.441, 17.424], [-1.214, 5.404, 17.446], [-5.724, 3.929, 18.158], [-0.696, 2.915, 18.179], [-3.714, 5.94, 18.177], [1.298, 4.942, 18.186], [0.797, 1.415, 19.743], [-2.197, 4.431, 19.742], [2.83, 3.443, 19.728], [-4.25, 2.408, 19.74], [-4.714, 4.936, 20.472], [0.306, 3.932, 20.484], [-2.719, 6.936, 20.511], [-1.714, 1.917, 20.481]]}, "structure_relaxed_in_r2scan": {"lattice_angstrom": [[4.015, 4.015, 0.0], [-8.029, 4.015, 0.0], [-4.728, 0.917, 35.298]], "species": ["Ru", "Ru", "Ru", "Ru", "Ru", "Ru", "Ru", "Ru", "As", "As", "Ru", "Ru", "Al", "Al", "Al", "As", "As", "As", "Ga", "Ga", "Ga", "As", "As", "As", "Al", "Al", "Al", "As", "As", "As", "Ga", "Ga", "Ga", "As", "As", "As", "Al", "Al", "Al", "As", "As", "As", "Ga", "Ga", "Ga", "As", "As", "As", "Al", "Al", "Al", "As", "As", "As", "Ga", "Ga", "Ga", "As", "As", "As", "Ru", "Ru", "Ru", "Ru", "Al", "Ru", "Ru", "Ru", "Ru", "Ru", "Ru", "Ru", "Ru", "Ru", "Ru", "Ru", "Ru", "Ru", "Ru", "Ru", "Ru", "Ru", "Ru", "Ru", "Ru", "Ru", "Ru", "Ru", "Ru", "Ru", "Ru", "Ru"], "cartesian_positions_angstrom": [[-1.43, 5.59, -13.296], [1.444, 2.44, -13.294], [-3.571, 3.467, -13.272], [-0.424, 0.564, -13.263], [-1.034, 3.034, -12.574], [1.049, 5.003, -12.564], [-6.011, 4.018, -12.565], [-4.009, 6.03, -12.479], [2.274, 3.391, -11.118], [-2.272, 4.637, -11.126], [-4.538, 2.478, -10.914], [0.543, 1.54, -10.915], [-2.001, 2.01, -10.341], [-2.986, 7.114, -10.311], [-5.023, 4.931, -10.31], [-0.109, 1.93, -8.597], [-3.91, 2.085, -8.597], [-4.004, 6.023, -8.354], [0.0, 4.014, -7.244], [-3.9, 3.99, -7.029], [-0.115, 0.024, -7.03], [-6.022, 4.015, -5.704], [1.913, 4.021, -5.654], [-1.913, 4.009, -5.653], [-2.007, 6.022, -4.256], [2.007, 2.007, -4.256], [-2.007, 2.007, -4.256], [0.0, 6.022, -2.844], [-4.015, 6.022, -2.844], [0.0, 2.007, -2.844], [-4.015, 4.015, -1.422], [0.0, 0.0, -1.422], [0.0, 4.015, -1.422], [-6.022, 4.015, 0.0], [2.007, 4.015, 0.0], [-2.007, 4.015, 0.0], [-2.007, 6.022, 1.411], [2.007, 2.007, 1.411], [-2.007, 2.007, 1.411], [0.0, 6.022, 2.822], [-4.015, 6.022, 2.822], [0.0, 2.007, 2.822], [-4.015, 4.015, 4.245], [0.0, 0.0, 4.245], [0.0, 4.015, 4.245], [-6.005, 4.003, 5.653], [1.998, 4.004, 5.671], [-2.017, 4.064, 5.677], [-2.026, 2.032, 7.032], [-5.841, 5.994, 7.076], [-2.139, 6.062, 7.145], [0.062, 1.806, 8.296], [-4.065, 2.049, 8.477], [-4.01, 5.803, 8.708], [0.085, 3.865, 9.444], [-4.06, 7.94, 9.862], [-4.422, 2.758, 10.813], [1.822, 4.169, 11.265], [-6.129, 4.597, 11.313], [-1.454, 3.697, 11.334], [-0.182, 0.439, 12.743], [-1.167, 5.469, 12.88], [-3.234, 3.413, 12.868], [1.766, 2.401, 12.881], [-3.705, 5.963, 13.511], [1.332, 4.948, 13.552], [-0.73, 2.924, 13.573], [-5.732, 3.921, 13.645], [2.835, 3.487, 15.092], [0.749, 1.356, 15.091], [-2.211, 4.41, 15.126], [-4.196, 2.451, 15.138], [0.306, 3.92, 15.81], [-1.711, 1.937, 15.858], [-4.754, 4.924, 15.879], [-2.685, 6.952, 15.883], [-0.212, 0.42, 17.437], [-3.204, 3.444, 17.458], [1.803, 2.436, 17.432], [-1.207, 5.412, 17.44], [-5.73, 3.928, 18.15], [-0.701, 2.924, 18.175], [-3.715, 5.947, 18.164], [1.301, 4.938, 18.174], [0.801, 1.416, 19.739], [-2.187, 4.446, 19.743], [2.816, 3.447, 19.72], [-4.256, 2.401, 19.726], [-4.706, 4.942, 20.467], [0.312, 3.936, 20.471], [-2.728, 6.936, 20.505], [-1.72, 1.913, 20.459]]}}, {"contact_face": "(0001)", "contact_strains_percent": [2.9, -1.0], "area_angstrom2": 96.7, "formula": "Al24As52Ga24Ru106", "electron_barrier_eV": 1.0, "hole_barrier_eV": 0.74, "interface_energy_J_per_m2": 1.55, "rough_electron_barriers_at_the_semiconductors_upper_and_lower_faces_from_the_field_in_its_middle_eV": [0.91, 1.08], "k_mesh": [4, 2, 1], "largest_force_eV_per_angstrom": 0.084, "relaxation_settled": true, "thickest_mixed_layer_angstrom": 0.3, "contact_atoms": 106, "contact_atoms_over_3.6_angstrom_from_the_semiconductors": 75, "structure_from_the_learned_potential": {"lattice_angstrom": [[-8.029, 0.0, 0.0], [-4.015, -12.044, 0.0], [-1.365, 3.23, 38.563]], "species": ["Ru", "Ru", "Ru", "Ru", "Ru", "Ru", "Ru", "Ru", "Ru", "Ru", "Ru", "Ru", "Ru", "Ru", "Ru", "Ru", "Ru", "Ru", "Ru", "Ru", "Ru", "Ru", "Ru", "Ru", "Ru", "Ru", "Ru", "Ru", "Ru", "Ru", "As", "As", "As", "Al", "Al", "As", "Al", "Ru", "Al", "Al", "Al", "As", "As", "As", "As", "As", "As", "Ga", "Ga", "Ga", "Ga", "Ga", "Ga", "As", "As", "As", "As", "As", "As", "Al", "Al", "Al", "Al", "Al", "Al", "As", "As", "As", "As", "As", "As", "Ga", "Ga", "Ga", "Ga", "Ga", "Ga", "As", "As", "As", "As", "As", "As", "Al", "Al", "Al", "Al", "Al", "Al", "As", "As", "As", "As", "As", "As", "Ga", "Ga", "Ga", "Ga", "Ga", "Ga", "As", "As", "As", "As", "As", "As", "Al", "Al", "Al", "Al", "Al", "Al", "As", "As", "As", "As", "As", "As", "Ga", "Ga", "Ga", "Ga", "Ga", "Ga", "As", "As", "As", "As", "As", "As", "Ru", "Ru", "Ru", "Ru", "Ru", "Ru", "Ru", "Ru", "Ru", "Ru", "Ru", "Ru", "Ru", "Ru", "Ru", "Ru", "Ru", "Ru", "Ru", "Ru", "Ru", "Ru", "Ru", "Ru", "Ru", "Ru", "Ru", "Ru", "Ru", "Ru", "Ru", "Ru", "Ru", "Ru", "Ru", "Ru", "Ru", "Ru", "Ru", "Ru", "Ru", "Ru", "Ru", "Ru", "Ru", "Ru", "Ru", "Ru", "Ru", "Ru", "Ru", "Ru", "Ru", "Ru", "Ru", "Ru", "Ru", "Ru", "Ru", "Ru", "Ru", "Ru", "Ru", "Ru", "Ru", "Ru", "Ru", "Ru", "Ru", "Ru", "Ru", "Ru", "Ru", "Ru", "Ru"], "cartesian_positions_angstrom": [[-8.396, -11.007, -14.71], [-8.388, -6.14, -14.7], [-5.701, -10.986, -14.698], [-3.04, -1.321, -14.679], [-11.072, -11.012, -14.676], [-4.364, -3.781, -14.675], [-7.039, -3.746, -14.663], [-1.676, -3.753, -14.661], [-5.711, -1.302, -14.654], [-7.018, -8.561, -14.653], [-9.723, -8.525, -14.654], [-3.033, -6.17, -14.641], [-8.355, -1.37, -14.623], [-4.363, -8.551, -14.634], [-5.696, -6.2, -14.632], [-7.05, -10.173, -12.646], [-9.732, -10.155, -12.641], [-3.07, -2.929, -12.638], [-1.693, -0.481, -12.617], [-8.321, -7.683, -12.612], [-5.616, -2.886, -12.598], [-4.41, -10.152, -12.597], [-4.37, -5.358, -12.587], [-7.018, -5.412, -12.573], [-9.74, -5.384, -12.536], [-3.048, -7.724, -12.528], [-4.345, -0.499, -12.468], [-5.698, -7.798, -12.406], [-8.357, -3.012, -12.418], [-7.056, -0.494, -12.398], [-6.691, -3.876, -10.722], [-9.541, -8.561, -10.706], [-1.936, -3.762, -10.696], [-8.51, -1.396, -10.552], [-11.036, -10.812, -10.501], [-2.903, -0.542, -10.416], [-5.982, -9.497, -10.429], [-8.417, -10.71, -10.388], [-5.696, -1.269, -10.311], [-6.13, -6.473, -10.269], [-2.053, -6.201, -10.073], [-4.124, -6.059, -8.734], [-8.032, -6.133, -8.614], [-4.058, -1.935, -8.585], [-4.336, -10.042, -8.566], [-7.673, -1.905, -8.391], [-7.942, -10.075, -8.226], [-3.994, -4.078, -7.234], [-4.037, -7.984, -7.196], [-7.975, -4.075, -7.178], [-4.093, -12.0, -7.061], [-8.043, -7.951, -7.017], [-4.019, -0.107, -6.96], [-10.093, -8.031, -5.686], [-1.991, -4.022, -5.752], [-5.998, -8.02, -5.664], [-5.975, -4.027, -5.714], [-10.086, -12.012, -5.638], [-6.03, -12.062, -5.591], [-10.037, -10.037, -4.256], [-2.007, -6.022, -4.256], [-6.022, -10.037, -4.256], [-6.022, -6.022, -4.256], [-6.022, -2.007, -4.256], [-2.007, -2.007, -4.256], [-8.029, -10.037, -2.844], [-8.029, -6.022, -2.844], [-4.015, -10.037, -2.844], [-4.015, -6.022, -2.844], [-4.015, -2.007, -2.844], [-8.029, -2.007, -2.844], [-8.029, -8.029, -1.422], [-8.029, -4.015, -1.422], [-4.015, -8.029, -1.422], [-4.015, -4.015, -1.422], [-8.029, -12.044, -1.422], [0.0, 0.0, -1.422], [-10.037, -8.029, 0.0], [-2.007, -4.015, 0.0], [-6.022, -8.029, 0.0], [-6.022, -4.015, 0.0], [-10.037, -12.044, 0.0], [-6.022, -12.044, 0.0], [-10.037, -10.037, 1.411], [-2.007, -6.022, 1.411], [-6.022, -10.037, 1.411], [-6.022, -6.022, 1.411], [-6.022, -2.007, 1.411], [-2.007, -2.007, 1.411], [-8.029, -10.037, 2.822], [-8.029, -6.022, 2.822], [-4.015, -10.037, 2.822], [-4.015, -6.022, 2.822], [-4.015, -2.007, 2.822], [-8.029, -2.007, 2.822], [-8.029, -8.029, 4.245], [-8.029, -4.015, 4.245], [-4.015, -8.029, 4.245], [-4.015, -4.015, 4.245], [-8.029, -12.044, 4.245], [0.0, 0.0, 4.245], [-10.052, -8.051, 5.706], [-1.99, -4.016, 5.656], [-6.009, -8.059, 5.711], [-6.036, -4.035, 5.637], [-10.046, -12.041, 5.668], [-6.013, -12.038, 5.68], [-6.171, -2.033, 7.028], [-6.016, -6.012, 7.065], [-9.971, -6.008, 7.069], [-1.896, -2.013, 7.07], [-10.11, -10.07, 7.135], [-5.982, -10.07, 7.156], [-4.059, -2.1, 8.26], [-3.974, -5.947, 8.44], [-8.064, -9.961, 8.484], [-7.981, -5.952, 8.541], [-8.022, -1.713, 8.56], [-4.025, -10.108, 8.721], [-4.241, -0.081, 9.519], [-7.974, -3.783, 9.77], [-3.882, -7.924, 9.822], [-3.961, -3.964, 9.858], [-7.909, -7.963, 9.969], [-4.255, -10.958, 11.158], [-1.969, -3.65, 11.272], [-5.959, -3.84, 11.316], [-5.838, -8.142, 11.346], [-5.879, -0.453, 11.381], [-9.922, -7.921, 11.388], [-2.799, -0.434, 11.44], [-5.768, -2.177, 13.094], [-2.985, -2.202, 13.104], [-8.392, -11.699, 13.211], [-4.43, -9.322, 13.238], [-8.419, -6.933, 13.291], [-11.094, -11.708, 13.284], [-7.08, -9.31, 13.306], [-4.405, -4.566, 13.306], [-3.082, -6.898, 13.316], [-5.663, -11.691, 13.304], [-8.408, -2.143, 13.317], [-9.752, -9.349, 13.328], [-7.08, -4.566, 13.366], [-5.743, -6.9, 13.379], [-1.72, -4.58, 13.42], [-4.386, -2.9, 15.295], [-9.754, -7.738, 15.358], [-7.057, -2.917, 15.35], [-3.061, -0.542, 15.343], [-5.733, -10.127, 15.358], [-1.723, -2.918, 15.364], [-7.087, -7.755, 15.38], [-5.708, -0.529, 15.362], [-0.361, -0.55, 15.368], [-11.103, -10.15, 15.377], [-4.391, -7.753, 15.391], [-8.405, -10.172, 15.388], [-5.728, -5.29, 15.408], [-3.076, -5.357, 15.423], [-8.4, -5.396, 15.437], [-8.404, -2.123, 17.523], [-3.057, -2.115, 17.499], [-1.716, -4.517, 17.525], [-5.725, -2.116, 17.497], [-4.389, -4.493, 17.525], [-3.057, -6.944, 17.534], [-7.071, -4.51, 17.53], [-5.734, -6.929, 17.519], [-4.397, -9.344, 17.521], [-8.412, -6.954, 17.542], [-7.07, -9.342, 17.525], [-5.73, -11.752, 17.486], [-9.748, -9.334, 17.515], [-8.4, -11.762, 17.499], [-11.078, -11.756, 17.499], [-0.376, -0.52, 19.632], [-3.049, -0.522, 19.63], [-1.716, -2.926, 19.645], [-5.729, -0.527, 19.637], [-4.392, -2.925, 19.64], [-3.055, -5.338, 19.641], [-7.067, -2.93, 19.641], [-5.728, -5.338, 19.635], [-4.396, -7.752, 19.648], [-8.405, -5.341, 19.642], [-7.067, -7.753, 19.653], [-5.73, -10.17, 19.634], [-9.752, -7.753, 19.65], [-8.408, -10.166, 19.634], [-11.085, -10.165, 19.632], [-8.396, -2.112, 21.772], [-3.063, -2.106, 21.758], [-1.709, -4.525, 21.764], [-5.734, -2.129, 21.758], [-4.393, -4.518, 21.766], [-3.063, -6.923, 21.775], [-7.06, -4.527, 21.772], [-5.727, -6.918, 21.769], [-4.397, -9.355, 21.764], [-8.412, -6.926, 21.764], [-7.06, -9.36, 21.76], [-5.727, -11.749, 21.776], [-9.751, -9.353, 21.757], [-8.401, -11.752, 21.764], [-11.081, -11.742, 21.774]]}, "structure_relaxed_in_r2scan": {"lattice_angstrom": [[-8.029, 0.0, 0.0], [-4.015, -12.044, 0.0], [-1.359, 3.215, 38.526]], "species": ["Ru", "Ru", "Ru", "Ru", "Ru", "Ru", "Ru", "Ru", "Ru", "Ru", "Ru", "Ru", "Ru", "Ru", "Ru", "Ru", "Ru", "Ru", "Ru", "Ru", "Ru", "Ru", "Ru", "Ru", "Ru", "Ru", "Ru", "Ru", "Ru", "Ru", "As", "As", "As", "Al", "Al", "As", "Al", "Ru", "Al", "Al", "Al", "As", "As", "As", "As", "As", "As", "Ga", "Ga", "Ga", "Ga", "Ga", "Ga", "As", "As", "As", "As", "As", "As", "Al", "Al", "Al", "Al", "Al", "Al", "As", "As", "As", "As", "As", "As", "Ga", "Ga", "Ga", "Ga", "Ga", "Ga", "As", "As", "As", "As", "As", "As", "Al", "Al", "Al", "Al", "Al", "Al", "As", "As", "As", "As", "As", "As", "Ga", "Ga", "Ga", "Ga", "Ga", "Ga", "As", "As", "As", "As", "As", "As", "Al", "Al", "Al", "Al", "Al", "Al", "As", "As", "As", "As", "As", "As", "Ga", "Ga", "Ga", "Ga", "Ga", "Ga", "As", "As", "As", "As", "As", "As", "Ru", "Ru", "Ru", "Ru", "Ru", "Ru", "Ru", "Ru", "Ru", "Ru", "Ru", "Ru", "Ru", "Ru", "Ru", "Ru", "Ru", "Ru", "Ru", "Ru", "Ru", "Ru", "Ru", "Ru", "Ru", "Ru", "Ru", "Ru", "Ru", "Ru", "Ru", "Ru", "Ru", "Ru", "Ru", "Ru", "Ru", "Ru", "Ru", "Ru", "Ru", "Ru", "Ru", "Ru", "Ru", "Ru", "Ru", "Ru", "Ru", "Ru", "Ru", "Ru", "Ru", "Ru", "Ru", "Ru", "Ru", "Ru", "Ru", "Ru", "Ru", "Ru", "Ru", "Ru", "Ru", "Ru", "Ru", "Ru", "Ru", "Ru", "Ru", "Ru", "Ru", "Ru", "Ru"], "cartesian_positions_angstrom": [[-8.391, -10.982, -14.705], [-8.391, -6.126, -14.679], [-5.71, -10.97, -14.691], [-3.04, -1.327, -14.672], [-11.082, -10.993, -14.662], [-4.369, -3.756, -14.638], [-7.045, -3.743, -14.653], [-1.695, -3.735, -14.645], [-5.719, -1.309, -14.648], [-7.043, -8.552, -14.656], [-9.729, -8.518, -14.649], [-3.033, -6.166, -14.628], [-8.365, -1.359, -14.636], [-4.362, -8.552, -14.619], [-5.702, -6.178, -14.631], [-7.052, -10.153, -12.638], [-9.729, -10.126, -12.636], [-3.082, -2.907, -12.607], [-1.714, -0.469, -12.608], [-8.342, -7.669, -12.606], [-5.64, -2.874, -12.58], [-4.418, -10.146, -12.59], [-4.366, -5.328, -12.586], [-7.028, -5.373, -12.579], [-9.744, -5.361, -12.543], [-3.045, -7.71, -12.529], [-4.371, -0.488, -12.51], [-5.713, -7.759, -12.448], [-8.369, -2.977, -12.442], [-7.072, -0.486, -12.463], [-6.702, -3.87, -10.694], [-9.5, -8.528, -10.678], [-1.964, -3.758, -10.678], [-8.508, -1.378, -10.559], [-11.045, -10.766, -10.51], [-2.974, -0.568, -10.45], [-5.894, -9.492, -10.476], [-8.443, -10.717, -10.395], [-5.691, -1.22, -10.322], [-6.134, -6.465, -10.287], [-2.067, -6.209, -10.082], [-4.13, -6.051, -8.722], [-8.04, -6.127, -8.614], [-4.087, -1.948, -8.553], [-4.319, -10.034, -8.552], [-7.694, -1.906, -8.396], [-7.986, -10.101, -8.22], [-4.006, -4.09, -7.212], [-4.03, -7.982, -7.195], [-7.993, -4.074, -7.183], [-4.067, -11.993, -7.06], [-8.051, -7.961, -7.026], [-3.976, -0.108, -6.954], [-10.094, -8.03, -5.68], [-1.998, -4.022, -5.743], [-6.0, -8.024, -5.675], [-5.996, -4.021, -5.711], [-10.062, -12.014, -5.642], [-5.997, -12.066, -5.584], [-10.037, -10.037, -4.256], [-2.007, -6.022, -4.256], [-6.022, -10.037, -4.256], [-6.022, -6.022, -4.256], [-6.022, -2.007, -4.256], [-2.007, -2.007, -4.256], [-8.029, -10.037, -2.844], [-8.029, -6.022, -2.844], [-4.015, -10.037, -2.844], [-4.015, -6.022, -2.844], [-4.015, -2.007, -2.844], [-8.029, -2.007, -2.844], [-8.029, -8.029, -1.422], [-8.029, -4.015, -1.422], [-4.015, -8.029, -1.422], [-4.015, -4.015, -1.422], [-8.029, -12.044, -1.422], [0.0, 0.0, -1.422], [-10.037, -8.029, 0.0], [-2.007, -4.015, 0.0], [-6.022, -8.029, 0.0], [-6.022, -4.015, 0.0], [-10.037, -12.044, 0.0], [-6.022, -12.044, 0.0], [-10.037, -10.037, 1.411], [-2.007, -6.022, 1.411], [-6.022, -10.037, 1.411], [-6.022, -6.022, 1.411], [-6.022, -2.007, 1.411], [-2.007, -2.007, 1.411], [-8.029, -10.037, 2.822], [-8.029, -6.022, 2.822], [-4.015, -10.037, 2.822], [-4.015, -6.022, 2.822], [-4.015, -2.007, 2.822], [-8.029, -2.007, 2.822], [-8.029, -8.029, 4.245], [-8.029, -4.015, 4.245], [-4.015, -8.029, 4.245], [-4.015, -4.015, 4.245], [-8.029, -12.044, 4.245], [0.0, 0.0, 4.245], [-10.054, -8.049, 5.703], [-1.99, -4.015, 5.651], [-6.01, -8.053, 5.711], [-6.034, -4.032, 5.628], [-10.042, -12.034, 5.655], [-6.014, -12.03, 5.675], [-6.17, -2.026, 7.014], [-6.021, -6.003, 7.072], [-9.974, -6.007, 7.075], [-1.871, -2.008, 7.066], [-10.112, -10.069, 7.133], [-5.988, -10.064, 7.163], [-4.046, -2.097, 8.237], [-3.976, -5.931, 8.452], [-8.072, -9.958, 8.486], [-7.986, -5.928, 8.553], [-8.004, -1.685, 8.56], [-4.028, -10.108, 8.739], [-4.249, -0.085, 9.499], [-7.946, -3.75, 9.791], [-3.903, -7.912, 9.826], [-3.932, -3.934, 9.86], [-7.937, -7.955, 9.97], [-4.26, -10.927, 11.192], [-1.944, -3.563, 11.271], [-5.923, -3.817, 11.325], [-5.865, -8.152, 11.346], [-5.844, -0.447, 11.405], [-9.948, -7.913, 11.364], [-2.832, -0.385, 11.448], [-5.761, -2.172, 13.143], [-2.994, -2.167, 13.134], [-8.386, -11.711, 13.246], [-4.424, -9.327, 13.296], [-8.428, -6.947, 13.315], [-11.099, -11.702, 13.304], [-7.071, -9.315, 13.333], [-4.406, -4.536, 13.331], [-3.05, -6.908, 13.35], [-5.656, -11.695, 13.33], [-8.406, -2.152, 13.312], [-9.748, -9.324, 13.338], [-7.067, -4.557, 13.366], [-5.74, -6.915, 13.384], [-1.718, -4.559, 13.404], [-4.383, -2.902, 15.308], [-9.748, -7.764, 15.378], [-7.07, -2.931, 15.362], [-3.053, -0.537, 15.362], [-5.732, -10.143, 15.378], [-1.717, -2.936, 15.375], [-7.077, -7.765, 15.394], [-5.713, -0.532, 15.391], [-0.362, -0.562, 15.359], [-11.089, -10.16, 15.388], [-4.392, -7.755, 15.398], [-8.404, -10.183, 15.394], [-5.727, -5.311, 15.41], [-3.065, -5.354, 15.419], [-8.401, -5.384, 15.424], [-8.408, -2.125, 17.513], [-3.059, -2.116, 17.49], [-1.72, -4.518, 17.496], [-5.731, -2.117, 17.479], [-4.392, -4.503, 17.494], [-3.056, -6.939, 17.506], [-7.072, -4.516, 17.498], [-5.734, -6.932, 17.491], [-4.395, -9.346, 17.495], [-8.413, -6.945, 17.508], [-7.076, -9.348, 17.506], [-5.724, -11.757, 17.478], [-9.749, -9.343, 17.5], [-8.4, -11.762, 17.486], [-11.083, -11.759, 17.476], [-0.379, -0.541, 19.606], [-3.055, -0.54, 19.62], [-1.722, -2.948, 19.644], [-5.735, -0.549, 19.641], [-4.396, -2.948, 19.628], [-3.06, -5.363, 19.63], [-7.067, -2.952, 19.633], [-5.736, -5.358, 19.626], [-4.402, -7.772, 19.638], [-8.412, -5.362, 19.639], [-7.069, -7.773, 19.651], [-5.733, -10.191, 19.63], [-9.753, -7.773, 19.642], [-8.408, -10.186, 19.626], [-11.088, -10.188, 19.629], [-8.399, -2.115, 21.772], [-3.061, -2.104, 21.753], [-1.715, -4.519, 21.766], [-5.731, -2.124, 21.757], [-4.398, -4.523, 21.775], [-3.066, -6.926, 21.771], [-7.062, -4.528, 21.785], [-5.733, -6.921, 21.77], [-4.398, -9.359, 21.758], [-8.414, -6.926, 21.758], [-7.06, -9.36, 21.753], [-5.732, -11.753, 21.776], [-9.755, -9.355, 21.762], [-8.409, -11.755, 21.761], [-11.086, -11.752, 21.772]]}}, {"contact_face": "(0001)", "contact_strains_percent": [5.0, 1.0], "area_angstrom2": 80.6, "formula": "Al21As44Ga21Ru97", "electron_barrier_eV": 0.91, "hole_barrier_eV": 0.83, "interface_energy_J_per_m2": 1.42, "rough_electron_barriers_at_the_semiconductors_upper_and_lower_faces_from_the_field_in_its_middle_eV": [0.82, 1.0], "k_mesh": [6, 2, 1], "largest_force_eV_per_angstrom": 0.035, "relaxation_settled": true, "thickest_mixed_layer_angstrom": 0.3, "contact_atoms": 97, "contact_atoms_over_3.6_angstrom_from_the_semiconductors": 72, "structure_from_the_learned_potential": {"lattice_angstrom": [[4.015, 4.015, 0.0], [-12.044, 8.029, 0.0], [4.47, -1.292, 40.548]], "species": ["Ru", "Ru", "Ru", "Ru", "Ru", "Ru", "Ru", "Ru", "Ru", "Ru", "Ru", "Ru", "Ru", "Ru", "Ru", "Ru", "Ru", "Ru", "Ru", "Ru", "Ru", "Ru", "Ru", "Ru", "As", "As", "As", "Al", "As", "Al", "Al", "Ru", "Ga", "Al", "Al", "As", "As", "As", "As", "As", "Ga", "Ga", "Ga", "Ga", "Ga", "As", "As", "As", "As", "As", "Al", "Al", "Al", "Al", "Al", "As", "As", "As", "As", "As", "Ga", "Ga", "Ga", "Ga", "Ga", "As", "As", "As", "As", "As", "Al", "Al", "Al", "Al", "Al", "As", "As", "As", "As", "As", "Ga", "Ga", "Ga", "Ga", "Ga", "As", "As", "As", "As", "As", "Al", "Al", "Al", "Al", "Al", "As", "As", "As", "As", "As", "Ga", "Ga", "Ga", "Al", "Ga", "As", "Ga", "As", "As", "As", "As", "Ru", "Ru", "Ru", "Ru", "Ru", "Ru", "Ru", "Ru", "Ru", "Ru", "Ru", "Ru", "Ru", "Ru", "Ru", "Ru", "Ru", "Ru", "Ru", "Ru", "Ru", "Ru", "Ru", "Ru", "Ru", "Ru", "Ru", "Ru", "Ru", "Ru", "Ru", "Ru", "Ru", "Ru", "Ru", "Ru", "Ru", "Ru", "Ru", "Ru", "Ru", "Ru", "Ru", "Ru", "Ru", "Ru", "Ru", "Ru", "Ru", "Ru", "Ru", "Ru", "Ru", "Ru", "Ru", "Ru", "Ru", "Ru", "Ru", "Ru", "Ru", "Ru", "Ru", "Ru", "Ru", "Ru", "Ru", "Ru", "Ru", "Ru", "Ru", "Ru"], "cartesian_positions_angstrom": [[-7.979, 10.15, -14.946], [-7.293, 7.482, -14.898], [-3.955, 4.184, -14.893], [-1.212, 3.494, -14.877], [-9.951, 8.161, -14.885], [-6.629, 4.78, -14.86], [0.715, 5.423, -14.862], [-1.961, 6.146, -14.864], [-5.22, 9.528, -14.867], [-0.642, 0.839, -14.852], [1.396, 2.814, -14.825], [-4.606, 6.825, -14.822], [-2.833, 3.045, -12.883], [-7.57, 11.682, -12.881], [-6.802, 9.108, -12.874], [-9.464, 9.728, -12.796], [-5.434, 3.643, -12.791], [-3.463, 5.663, -12.763], [-6.176, 6.317, -12.756], [-0.845, 5.085, -12.718], [-8.798, 7.063, -12.729], [1.846, 4.342, -12.668], [-4.143, 8.349, -12.656], [-0.13, 2.346, -12.648], [-1.453, 3.558, -10.924], [-10.122, 8.053, -10.899], [-6.489, 4.647, -10.846], [0.763, 5.676, -10.838], [-7.193, 7.788, -10.839], [-4.735, 6.673, -10.792], [-5.169, 9.592, -10.731], [-7.837, 10.243, -10.655], [-0.695, 0.679, -10.604], [1.609, 2.648, -10.586], [-1.993, 6.112, -10.468], [-0.146, 6.033, -8.645], [-3.875, 6.114, -8.626], [0.148, 1.994, -8.589], [-8.881, 5.981, -8.314], [-7.439, 10.082, -8.283], [-4.029, 4.042, -7.255], [-0.078, 4.039, -7.193], [-4.054, 8.007, -7.078], [-8.038, 8.01, -7.054], [0.131, 0.098, -7.012], [-9.977, 8.063, -5.573], [-1.991, 8.056, -5.728], [-6.033, 7.965, -5.63], [1.999, 4.02, -5.749], [-2.054, 4.016, -5.72], [-6.022, 10.037, -4.256], [-2.007, 6.022, -4.256], [-6.022, 6.022, -4.256], [-10.037, 10.037, -4.256], [-2.007, 2.007, -4.256], [-8.029, 6.022, -2.844], [0.0, 6.022, -2.844], [-4.015, 6.022, -2.844], [-8.029, 10.037, -2.844], [0.0, 2.007, -2.844], [-8.029, 8.029, -1.422], [-4.015, 4.015, -1.422], [-4.015, 8.029, -1.422], [0.0, 0.0, -1.422], [0.0, 4.015, -1.422], [-10.037, 8.029, 0.0], [-2.007, 8.029, 0.0], [-6.022, 8.029, 0.0], [2.007, 4.015, 0.0], [-2.007, 4.015, 0.0], [-6.022, 10.037, 1.411], [-2.007, 6.022, 1.411], [-6.022, 6.022, 1.411], [-10.037, 10.037, 1.411], [-2.007, 2.007, 1.411], [-8.029, 6.022, 2.822], [0.0, 6.022, 2.822], [-4.015, 6.022, 2.822], [-8.029, 10.037, 2.822], [0.0, 2.007, 2.822], [-8.029, 8.029, 4.245], [-4.015, 4.015, 4.245], [-4.015, 8.029, 4.245], [0.0, 0.0, 4.245], [0.0, 4.015, 4.245], [-10.062, 8.048, 5.647], [-2.0, 7.958, 5.678], [-6.017, 8.029, 5.629], [1.986, 3.991, 5.713], [-1.967, 4.038, 5.729], [-5.972, 5.999, 6.965], [-6.227, 10.043, 7.007], [-1.953, 2.002, 7.107], [-9.969, 9.989, 7.15], [-1.963, 6.026, 7.223], [-8.078, 6.135, 8.14], [-4.075, 5.912, 8.539], [0.012, 1.81, 8.586], [0.141, 6.293, 8.607], [-8.062, 10.215, 8.634], [-4.185, 8.193, 9.416], [0.216, 4.036, 9.48], [-8.112, 8.019, 9.635], [-4.432, 5.738, 11.022], [0.057, 1.209, 11.043], [-6.093, 7.998, 11.038], [-3.577, 2.836, 11.087], [2.022, 3.392, 11.147], [-2.506, 7.988, 11.213], [-1.534, 4.69, 11.244], [-9.858, 7.249, 11.249], [-2.798, 6.171, 12.838], [-4.834, 4.171, 12.938], [-6.17, 9.516, 12.943], [-8.127, 7.561, 13.035], [2.519, 4.837, 13.061], [0.539, 2.846, 13.062], [-8.892, 10.221, 13.065], [-0.125, 5.474, 13.09], [-5.551, 6.859, 13.104], [-2.166, 3.414, 13.151], [-10.883, 8.246, 13.128], [-3.524, 8.92, 13.165], [-4.332, 5.715, 15.095], [-7.702, 9.102, 15.108], [1.661, 1.759, 15.138], [3.619, 3.703, 15.141], [-2.368, 7.72, 15.127], [-9.689, 7.072, 15.136], [-5.098, 8.409, 15.147], [-1.71, 5.08, 15.158], [0.988, 4.402, 15.174], [-3.769, 3.053, 15.176], [-7.047, 6.438, 15.176], [-1.019, 2.37, 15.203], [-3.505, 8.858, 17.243], [-4.852, 4.204, 17.251], [-5.485, 6.857, 17.251], [-2.831, 6.202, 17.248], [-0.158, 5.516, 17.266], [2.526, 4.85, 17.278], [-10.852, 8.201, 17.239], [-2.169, 3.52, 17.254], [0.526, 2.856, 17.277], [-8.841, 10.201, 17.273], [-6.182, 9.551, 17.251], [-8.174, 7.557, 17.259], [-2.372, 7.748, 19.361], [-3.708, 3.065, 19.354], [-4.369, 5.743, 19.36], [-1.706, 5.067, 19.36], [0.976, 4.4, 19.375], [3.666, 3.731, 19.364], [-9.726, 7.083, 19.357], [-1.028, 2.4, 19.37], [1.645, 1.717, 19.363], [-7.718, 9.088, 19.369], [-5.041, 8.418, 19.352], [-7.053, 6.404, 19.348], [-3.493, 8.878, 21.47], [-4.826, 4.19, 21.458], [-5.508, 6.865, 21.453], [-2.819, 6.197, 21.468], [-0.155, 5.531, 21.464], [2.532, 4.86, 21.464], [-10.85, 8.208, 21.475], [-2.159, 3.522, 21.472], [0.525, 2.845, 21.478], [-8.852, 10.21, 21.475], [-6.166, 9.546, 21.458], [-8.18, 7.534, 21.464], [-2.334, 7.748, 23.562], [-3.706, 3.055, 23.574], [-4.373, 5.741, 23.553], [-1.685, 5.067, 23.582], [0.98, 4.421, 23.557], [3.653, 3.74, 23.577], [-9.728, 7.063, 23.569], [-1.031, 2.385, 23.572], [1.654, 1.717, 23.601], [-7.702, 9.09, 23.571], [-5.072, 8.408, 23.559], [-7.047, 6.436, 23.574]]}, "structure_relaxed_in_r2scan": {"lattice_angstrom": [[4.015, 4.015, 0.0], [-12.044, 8.029, 0.0], [4.443, -1.286, 40.483]], "species": ["Ru", "Ru", "Ru", "Ru", "Ru", "Ru", "Ru", "Ru", "Ru", "Ru", "Ru", "Ru", "Ru", "Ru", "Ru", "Ru", "Ru", "Ru", "Ru", "Ru", "Ru", "Ru", "Ru", "Ru", "As", "As", "As", "Al", "As", "Al", "Al", "Ru", "Ga", "Al", "Al", "As", "As", "As", "As", "As", "Ga", "Ga", "Ga", "Ga", "Ga", "As", "As", "As", "As", "As", "Al", "Al", "Al", "Al", "Al", "As", "As", "As", "As", "As", "Ga", "Ga", "Ga", "Ga", "Ga", "As", "As", "As", "As", "As", "Al", "Al", "Al", "Al", "Al", "As", "As", "As", "As", "As", "Ga", "Ga", "Ga", "Ga", "Ga", "As", "As", "As", "As", "As", "Al", "Al", "Al", "Al", "Al", "As", "As", "As", "As", "As", "Ga", "Ga", "Ga", "Al", "Ga", "As", "Ga", "As", "As", "As", "As", "Ru", "Ru", "Ru", "Ru", "Ru", "Ru", "Ru", "Ru", "Ru", "Ru", "Ru", "Ru", "Ru", "Ru", "Ru", "Ru", "Ru", "Ru", "Ru", "Ru", "Ru", "Ru", "Ru", "Ru", "Ru", "Ru", "Ru", "Ru", "Ru", "Ru", "Ru", "Ru", "Ru", "Ru", "Ru", "Ru", "Ru", "Ru", "Ru", "Ru", "Ru", "Ru", "Ru", "Ru", "Ru", "Ru", "Ru", "Ru", "Ru", "Ru", "Ru", "Ru", "Ru", "Ru", "Ru", "Ru", "Ru", "Ru", "Ru", "Ru", "Ru", "Ru", "Ru", "Ru", "Ru", "Ru", "Ru", "Ru", "Ru", "Ru", "Ru", "Ru"], "cartesian_positions_angstrom": [[-7.973, 10.155, -14.908], [-7.267, 7.493, -14.87], [-3.95, 4.162, -14.861], [-1.23, 3.458, -14.859], [-9.946, 8.159, -14.863], [-6.616, 4.782, -14.849], [0.741, 5.46, -14.841], [-1.943, 6.15, -14.846], [-5.243, 9.507, -14.83], [-0.612, 0.835, -14.83], [1.39, 2.789, -14.804], [-4.599, 6.814, -14.807], [-2.821, 3.057, -12.85], [-7.568, 11.678, -12.864], [-6.818, 9.1, -12.854], [-9.459, 9.736, -12.777], [-5.438, 3.642, -12.776], [-3.465, 5.679, -12.744], [-6.171, 6.312, -12.773], [-0.824, 5.07, -12.742], [-8.761, 7.051, -12.689], [1.862, 4.344, -12.693], [-4.148, 8.346, -12.661], [-0.119, 2.355, -12.642], [-1.421, 3.572, -10.881], [-10.13, 8.073, -10.919], [-6.489, 4.652, -10.813], [0.756, 5.68, -10.828], [-7.205, 7.803, -10.78], [-4.765, 6.63, -10.759], [-5.214, 9.57, -10.71], [-7.823, 10.289, -10.6], [-0.7, 0.666, -10.578], [1.639, 2.653, -10.56], [-2.014, 6.108, -10.464], [-0.171, 6.022, -8.641], [-3.88, 6.119, -8.595], [0.194, 1.949, -8.576], [-8.904, 5.993, -8.3], [-7.432, 10.077, -8.232], [-4.027, 4.034, -7.246], [-0.091, 4.009, -7.211], [-4.059, 8.024, -7.065], [-8.04, 8.013, -7.046], [0.12, 0.076, -6.973], [-9.971, 8.06, -5.555], [-1.993, 8.055, -5.721], [-6.038, 7.97, -5.618], [1.981, 4.021, -5.742], [-2.053, 4.014, -5.715], [-6.022, 10.037, -4.256], [-2.007, 6.022, -4.256], [-6.022, 6.022, -4.256], [-10.037, 10.037, -4.256], [-2.007, 2.007, -4.256], [-8.029, 6.022, -2.844], [0.0, 6.022, -2.844], [-4.015, 6.022, -2.844], [-8.029, 10.037, -2.844], [0.0, 2.007, -2.844], [-8.029, 8.029, -1.422], [-4.015, 4.015, -1.422], [-4.015, 8.029, -1.422], [0.0, 0.0, -1.422], [0.0, 4.015, -1.422], [-10.037, 8.029, 0.0], [-2.007, 8.029, 0.0], [-6.022, 8.029, 0.0], [2.007, 4.015, 0.0], [-2.007, 4.015, 0.0], [-6.022, 10.037, 1.411], [-2.007, 6.022, 1.411], [-6.022, 6.022, 1.411], [-10.037, 10.037, 1.411], [-2.007, 2.007, 1.411], [-8.029, 6.022, 2.822], [0.0, 6.022, 2.822], [-4.015, 6.022, 2.822], [-8.029, 10.037, 2.822], [0.0, 2.007, 2.822], [-8.029, 8.029, 4.245], [-4.015, 4.015, 4.245], [-4.015, 8.029, 4.245], [0.0, 0.0, 4.245], [0.0, 4.015, 4.245], [-10.059, 8.054, 5.64], [-1.998, 7.952, 5.673], [-6.014, 8.027, 5.613], [1.988, 3.995, 5.704], [-1.966, 4.04, 5.722], [-5.965, 5.999, 6.954], [-6.219, 10.037, 6.991], [-1.941, 2.007, 7.109], [-9.958, 9.995, 7.148], [-1.953, 6.022, 7.231], [-8.068, 6.148, 8.116], [-4.074, 5.926, 8.53], [0.021, 1.807, 8.598], [0.155, 6.283, 8.619], [-8.042, 10.243, 8.606], [-4.21, 8.206, 9.394], [0.256, 4.027, 9.488], [-8.11, 8.046, 9.612], [-4.46, 5.749, 11.017], [0.009, 1.23, 11.066], [-6.098, 8.008, 11.014], [-3.542, 2.821, 11.096], [2.053, 3.371, 11.137], [-2.532, 8.017, 11.195], [-1.519, 4.713, 11.224], [-9.85, 7.264, 11.224], [-2.819, 6.183, 12.827], [-4.847, 4.191, 12.965], [-6.172, 9.516, 12.936], [-8.172, 7.548, 13.039], [2.492, 4.829, 13.097], [0.529, 2.855, 13.078], [-8.918, 10.226, 13.104], [-0.169, 5.522, 13.117], [-5.583, 6.871, 13.123], [-2.196, 3.47, 13.146], [-10.894, 8.26, 13.118], [-3.532, 8.938, 13.156], [-4.345, 5.726, 15.098], [-7.724, 9.092, 15.104], [1.614, 1.746, 15.154], [3.626, 3.735, 15.152], [-2.4, 7.741, 15.131], [-9.718, 7.099, 15.149], [-5.077, 8.451, 15.141], [-1.744, 5.101, 15.17], [0.964, 4.407, 15.165], [-3.781, 3.079, 15.168], [-7.102, 6.425, 15.182], [-1.049, 2.391, 15.175], [-3.507, 8.871, 17.247], [-4.861, 4.214, 17.242], [-5.503, 6.871, 17.213], [-2.852, 6.212, 17.231], [-0.166, 5.529, 17.242], [2.518, 4.867, 17.242], [-10.868, 8.206, 17.225], [-2.184, 3.525, 17.225], [0.498, 2.861, 17.247], [-8.848, 10.212, 17.241], [-6.195, 9.565, 17.217], [-8.197, 7.562, 17.237], [-2.394, 7.752, 19.343], [-3.72, 3.068, 19.326], [-4.391, 5.754, 19.345], [-1.716, 5.07, 19.337], [0.96, 4.409, 19.347], [3.641, 3.736, 19.35], [-9.747, 7.084, 19.356], [-1.053, 2.403, 19.347], [1.633, 1.732, 19.34], [-7.735, 9.095, 19.342], [-5.061, 8.421, 19.321], [-7.066, 6.414, 19.318], [-3.514, 8.89, 21.462], [-4.846, 4.196, 21.439], [-5.524, 6.882, 21.436], [-2.834, 6.2, 21.442], [-0.176, 5.546, 21.447], [2.519, 4.864, 21.454], [-10.872, 8.223, 21.452], [-2.176, 3.533, 21.447], [0.504, 2.854, 21.458], [-8.872, 10.224, 21.448], [-6.182, 9.546, 21.435], [-8.19, 7.537, 21.445], [-2.365, 7.753, 23.529], [-3.734, 3.064, 23.561], [-4.389, 5.739, 23.541], [-1.711, 5.073, 23.572], [0.952, 4.419, 23.534], [3.634, 3.738, 23.57], [-9.753, 7.073, 23.55], [-1.058, 2.399, 23.551], [1.63, 1.728, 23.568], [-7.732, 9.097, 23.54], [-5.096, 8.413, 23.547], [-7.066, 6.441, 23.56]]}}], "notes_on_the_results": {"notes": ["in cell 2 the two interfaces together are rich in the semiconductor's anions, as the search could choose among a face's endings and add atoms; a real contact with fewer to draw on could have another barrier", "the search could add or remove atoms at the chemical potentials given, as if from a reservoir, and the interface energy includes what that gained; had the two crystals been their only source, with pure elements left over or the alloy's proportions shifted, the same cells would give 1.52 J/m², or less if those elements reacted in turn", "along (001) this ordered alloy is a stack of pure planes, and the search tried only three of each face's four endings, so which parent compound's layer meets the contact, and a surplus of up to a plane, may come from that limit or from only a slight preference"]}, "run_times": ["structure search with the learned potential PET-MAD, 5 runs (92 to 211 atoms): 603 to 1,008 s each on 16 vCPUs (AMD EPYC, Intel Xeon).", "r²SCAN relaxation in our DFT code, 2 runs (92 to 183 atoms): 404 to 673 s each on 16 vCPUs (Intel Xeon).", "r²SCAN single point in our DFT code (92 atoms): 706 s on 16 vCPUs (Intel Xeon).", "r²SCAN relaxation in our DFT code (206 atoms): 376 s on 60 vCPUs (AMD EPYC).", "r²SCAN single point in our DFT code, 2 runs (183 to 206 atoms): 192 to 214 s each on 60 vCPUs (AMD EPYC)."]}